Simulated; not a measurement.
{"formula": "BaSc2Te4", "space_group": "Pnma", "property": "point defect", "of": {"defect": "interstitial Sc"}, "method": {"name": "r²SCAN+rVV10 supercell at one k-point, searched from several starting structures in PBEsol, corrected for its size, and set against HSE06's band edges", "program": "VASP 6.6.1, with our DFT code for the band edges and the permittivity, and pydefect 0.10.1 for the correction"}, "notes": ["Charges from +3 to +1 were calculated, in a supercell of 84 atoms whose images lie 12.9 Å apart. There, at one mean-value k-point, away from Γ, VASP relaxed eleven defect structures with PBEsol, and then, with r²SCAN+rVV10, the best at each charge that the defect held. A relaxation stops, often at its first step in the second functional, once it is predicted to gain under 4 meV more in the first or 8 meV in the second, and that gain is counted. One that runs out of steps may have up to 50 meV left. The size correction (after Kumagai and Oba) uses a static permittivity of 16 to 20 by axis.", "Where Sc has a partly filled d or f shell, its levels are less sure, since r²SCAN misplaces such a shell.", "Each charge's spin was chosen at a k-point that splits degenerate levels, and in PBEsol unless another came close there, so a higher one may be the true one. Only its likeliest places were calculated, so a lower one may have been missed. Only the nearest neighbours are listed, so longer bonds may be left out.", "The remaining notes are on the crystal's structure and ground state.", "Without spin–orbit coupling, a narrow gap in r²SCAN+rVV10 of a compound of Sb, Te, Hg or Tl can be too wide as well as too narrow.", "With spin–orbit coupling a gap in r²SCAN+rVV10 is usually too narrow, so it needn't be nearer the real one than the gap without."], "caution": "Some of these results are doubtful; see the notes after them.", "structure": {"cell": {"a": 13.349, "b": 4.284, "c": 15.595}, "sites": [["Ba", "4c", 0.2374, 0.25, 0.1718], ["Sc", "4c", 0.0561, 0.25, 0.3904], ["Sc", "4c", 0.0804, 0.25, 0.9035], ["Te", "4c", 0.0882, 0.25, 0.5738], ["Te", "4c", 0.297, 0.25, 0.8502], ["Te", "4c", 0.3781, 0.25, 0.5264], ["Te", "4c", 0.4716, 0.25, 0.2845]], "relaxed_in": "r²SCAN+rVV10", "starting_structure": "a calculated one from the Materials Project"}, "values": {"host_band_gap_eV": 1.04, "stable_charges": [3, 2, 1, 0], "further_charges_may_be_stable": true, "transition_levels": [{"charges": "+3/+2", "above_valence_band_eV": 0.32, "below_conduction_band_eV": 0.72}, {"charges": "+2/+1", "above_valence_band_eV": 0.85, "below_conduction_band_eV": 0.19}, {"charges": "+1/0", "above_valence_band_eV": null, "below_conduction_band_eV": null}], "formation_energy_with_fermi_level_at_valence_band_top_eV": {"+3": -0.2, "+2": 0.12, "+1": 0.97, "0": null}, "formation_energy_with_fermi_level_in_mid_gap_eV": 1.16, "growth_for_these_energies": {"favours_the_defect": "most", "chemical_potentials_from_elements_at_0_K_eV": {"Sc": -1.01}, "in_equilibrium_with": ["solid BaTe from the Materials Project", "solid Sc₅Te₆ (structure by analogy)"]}, "opposite_growth": {"chemical_potentials_from_elements_at_0_K_eV": {"Sc": -3.66}, "in_equilibrium_with": ["elemental Te", "solid BaTe₃ from the Materials Project"], "adds_to_formation_energy_eV": 2.65}, "unpaired_electrons": {"+3": 0, "+2": 1, "+1": 2}, "capture_of_a_carrier": {"charge_before": 3, "captures": "electron", "zero_phonon_line_eV": 0.72, "relaxation_energy_eV": 0.23, "mean_phonon_energy_meV": 25, "huang_rhys_factor": 9.1, "classical_barrier_to_nonradiative_capture_eV": 0.27, "emission_peak_if_radiative_eV": 0.5, "emission_width_at_300_K_eV": 0.26}}, "ground_state": {"method": "r²SCAN+rVV10", "program": "our DFT code", "energy_above_hull_meV_per_atom": 0, "magnetic_order": "none"}, "notes_on_the_results": {"notes": ["Aligned by the mean electrostatic potential, HSE06's valence-band top lies 0.18 eV below r²SCAN+rVV10's, and its conduction-band bottom 0.20 eV above r²SCAN+rVV10's, whose gap is 0.65 eV with the supercell's settings. These values leave out spin–orbit coupling, which narrows the ground state's gap by 0.22 eV. Unless it is said below, a deep level stays put while those edges move, so its depth changes by that edge's shift.", "The level (+1/0) isn't given: a further electron may well be held like the one before it, but this method can't show how deeply. It isn't known whether the defect can turn negative.", "At a charge of +3, it has 4 Te at 2.62 to 2.78 Å and 1 Sc at 3.09 Å. At a charge of +2, with one unpaired electron and 86% of the atoms' spin on two Sc, it has 4 Te at 2.66 to 2.83 Å and 1 Sc at 2.90 Å. At a charge of +1, with two unpaired electrons and 77% of the atoms' spin on four Sc, it has 4 Te at 2.68 to 2.78 Å and 2 Sc at 3.08 Å.", "From its element at 0 K, whatever else that would form, it costs 1.01 eV less.", "At a charge of +3 the defect can capture an electron from the conduction-band bottom, which frees 0.72 eV. The atoms then move, by 2.3 amu^½ Å in mass-weighted distance, and give 0.23 eV to phonons, so the emission peaks at 0.50 eV. Of that relaxation, 0.06 eV is the correction for the cell's size, mostly for the ions' polarisation beyond it. The motion and its forces are only those within the cell. By the forces that set off that motion, the phonons' mean energy is 25 meV, and so the Huang–Rhys factor is 9.1. That makes the band 0.18 eV wide at half its height in the cold, and 0.26 eV at 300 K. The two states' parabolas cross 0.27 eV up, which is the classical barrier to capture without light. Any error in HSE06's gap passes into these energies. Stiff modes rule the phonons' mean energy, so the Huang–Rhys factor is a lower bound. In our tests in GaN, this method's emission peaks were 0.15 to 0.9 eV too low.", "These numbers aren't settled, and are only for information. With the Fermi level at the valence-band top, the formation energy came out at 1.99 eV or less at a charge of 0. A bound isn't a run's energy, but that of the next charge with a weakly bound carrier added.", "With the Fermi level less than 0.07 eV above the valence-band top its energy is below zero, so it would form until it had pushed the Fermi level back.", "The remaining notes are on the crystal's structure and ground state.", "The ground state's band edges weren't searched for again with spin–orbit coupling, so its gap with that may be too wide."], "on_the_method": {"known_error": "This sort of defect wasn't checked systematically, but donors' levels deeper than 0.1 eV were 0.4 eV from measured ones on average, and anion vacancies' 0.6 eV; formation energies were 0.5 eV off for Schottky and Frenkel pairs, nearly all in halides, and a like calculation of neutral oxygen vacancies was 0.8 eV off."}}, "run_times": {"this_property": ["Our DFT code, r²SCAN single point, 2 runs (28 atoms): 23 s (12 k-points) and 91 s (60 k-points) on 4 vCPUs (Intel Xeon).", "Our DFT code, r²SCAN single point with band energies (28 atoms, 24 k-points, bands at 63 k-points): 4 s on one H100 GPU.", "Our DFT code, r²SCAN single point with band energies (28 atoms, 24 k-points, bands at 4 k-points): 67 s on 4 vCPUs (Intel Xeon Platinum 8375C).", "Our DFT code, HSE06 single point with band energies (28 atoms, 10 k-points, bands at 1 k-point): 4.8 min on 32 vCPUs (AMD EPYC).", "Our DFT code, r²SCAN single point with band energies (28 atoms, 24 k-points, bands at 4 k-points): 16 s on 16 vCPUs (AMD EPYC).", "Our DFT code, r²SCAN DFPT Γ-point phonons, permittivity and Born charges with their ground state (28 atoms, 60 k-points, further k-points of its own for the field's response): 9.6 min on 16 vCPUs (AMD EPYC).", "pydefect, finite-size charge corrections, 21 runs: 2 to 6 s each on 4 vCPUs, summing to 59 s.", "Its runs, timed or not, include those on the perfect crystal, and any on an element, but not those behind its hull of competing phases."]}}